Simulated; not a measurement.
{"material": "amorphous SiO₂/largely crystalline HfO₂ with an oxide layer of La, at 10.9×10¹⁴ cations/cm²", "family": "thinner and thicker dipole layers between amorphous silica and largely crystalline hafnia", "design": {"dopant": "La", "codopant": null, "share": 50, "cations": 12}, "added_cations_1e14_per_cm2": {"La": 10.88}, "method": "Learned potentials made this structure. NEP89 quenched the two films, and PET-MAD relaxed them, and then, with every mass set to 25 u, melted the middle of the stack at 5000 K, held it at 3200 K for 4.5 ps, cooled it to 1400 K in 9 ps and then to 100 K, and relaxed it. r²SCAN at 500 eV (PAW, Γ point, dipole correction) then relaxed it for up to 12 steps, towards 0.12 eV/Å. Atoms tagged 0 stayed where the potentials put them, and those tagged 2 moved as one body. The undoped stacks' and crystalline oxides' values were calculated beforehand in the DFT code, with the same PAW files. A threshold shift is the vacuum step of a blank, which is the same stack with a layer of HfO₂, less this stack's. The blank's layer has as many cations as this one. What HSE06 adds to the blank is taken from a blank with eight. No cell was tested for whether bonds still join the silica to the hafnia.", "check_against_measurements": "At this dose the method failed its check. With La, Al and Y, mean shifts from the blank were 0.37 V off, where predicting no shift gives 0.29, though the three came out in the measured order. From the stack with no layer, which wasn't the check's zero, they were 0.20 V off. The measured values were interpolated or scaled from other doses, and the other elements and quantities are unchecked at this one. Measured with La alone, in other stacks: −55 mV for each 10¹⁴/cm² (Suarez-Segovia et al., IEEE Electron Device Letters), and −0.35 V from a cap of unknown dose (Sato et al., VLSI Symposium 2008).", "limits": "There is no silicon channel, gate metal or fixed charge, and the layer was put at the interface by hand. The potentials have no explicit long-range electrostatics. PET-MAD's energies favour large dipoles more than r²SCAN's do, so it probably exaggerates differences between layers. The slab's free faces can set its gap. The melt's height is fixed by an assumed volume for each oxide, which the added thickness mostly repeats.", "note": "This is one small glass. Its step scatters from glass to glass by 0.6 to 1.2 V, depending on the layer, so only the mean of many is a prediction. A state's shares are as the DFT code divides it among the atoms, and another division would give other shares.", "zero_of_the_shifts": "The blank only adds HfO₂ to HfO₂, which should shift nothing, yet its vacuum step lies 0.41 ± 0.05 V from that of the stack with no layer, for an unknown cause. So the zero of these shifts is unsure by about that much, and those from the blank were mostly more negative than the measured ones.", "threshold_shift_of_all_cells_V": {"mean": -0.911, "standard_error": 0.063, "cells": 128, "mean_from_the_stack_with_no_layer": -0.501}, "r2SCAN": {"vacuum_step_hafnia_less_silica_eV": -0.771, "slab_gap_eV": 3.818, "highest_filled_state_shares": {"Si": 0.0, "O": 0.94, "Hf": 0.05, "La": 0.01}, "lowest_empty_state_shares": {"Si": 0.02, "O": 0.49, "Hf": 0.12, "La": 0.38}, "threshold_shift_V": -0.887, "largest_force_left_eV_per_angstrom": 0.602, "dopants": {"La": {"effective_coordination_number": 5.27, "oxygen_bond_angstrom": 2.42, "share_of_its_oxygens_on_Si": 0.45, "share_of_its_oxygens_on_Hf": 0.45}}, "Si_O_Si_bridges": 41, "oxygens_on_one_Si": 14, "O_O_bonds": 0}, "structure_from_the_learned_potentials": {"cell_angstrom": [10.5, 10.5, 31.0], "elements": "Si O Si Si Si O O O O Si O O Si O O O O O Si O O Si O O Si Si O Si O Si O O O O Si O O Si O Si O O O Si Si O Si Si Si O Si O O O Si O O O O O O O O Si O O O O O Si O O Hf O Hf O O O O O O Hf O O O Hf Hf O Hf O O Hf Hf Hf O O Hf O Hf O O Hf Hf Hf O Hf O O O Hf O O Hf Hf Hf O O O O O O Hf O O Hf O O O O O O O O O O Hf O O Hf Hf O O O O O La La La La O O O La La La O O La O O O O O La O O O La La O O O O La", "tags": "000010011100010000011100110110011101101110000110110000111001101111001000221212122212212122222111211121122122221122122121122111222221111112111111111111111111111111111111111111", "positions_angstrom": [[8.664, 9.329, 6.446], [10.185, 8.838, 6.385], [7.684, 6.596, 6.299], [7.259, 2.282, 8.725], [7.511, 0.268, 13.142], [2.057, 10.131, 6.367], [5.978, 1.662, 7.931], [3.05, 5.825, 12.068], [3.758, 3.974, 13.868], [2.767, 2.35, 9.327], [9.453, 3.037, 5.452], [3.985, 9.291, 7.842], [4.941, 5.082, 6.472], [10.012, 10.23, 9.782], [10.035, 4.465, 7.701], [1.264, 8.725, 8.431], [8.048, 9.364, 7.966], [1.68, 3.224, 8.498], [7.469, 8.053, 8.766], [3.81, 9.773, 16.516], [3.757, 7.297, 9.972], [3.791, 9.477, 14.925], [6.226, 5.941, 5.956], [8.746, 0.332, 5.836], [5.218, 4.37, 9.378], [4.28, 6.496, 11.291], [8.416, 2.32, 7.61], [9.279, 0.878, 10.63], [4.138, 3.228, 9.51], [5.539, 1.998, 6.386], [4.389, 0.881, 6.115], [8.52, 5.908, 11.604], [10.288, 7.562, 10.169], [7.887, 1.478, 9.985], [3.386, 0.126, 7.157], [2.462, 1.806, 10.779], [0.397, 4.621, 10.215], [2.026, 5.938, 6.32], [8.822, 0.307, 12.092], [6.079, 7.938, 13.573], [6.728, 3.687, 9.397], [6.88, 1.986, 5.463], [7.811, 8.13, 5.698], [4.512, 8.522, 9.144], [0.859, 4.606, 8.615], [10.28, 2.131, 10.847], [0.221, 3.567, 11.489], [1.22, 8.806, 6.809], [2.512, 4.741, 13.193], [5.283, 5.27, 10.746], [9.922, 4.499, 6.072], [8.8, 5.603, 5.677], [1.813, 5.718, 7.921], [5.887, 7.891, 8.625], [9.014, 7.382, 11.176], [1.565, 3.675, 12.388], [5.186, 7.365, 12.31], [4.932, 5.23, 8.076], [3.539, 5.602, 5.854], [1.532, 9.316, 11.157], [5.946, 10.438, 19.773], [0.9, 5.006, 5.556], [4.76, 9.656, 10.256], [0.589, 8.966, 9.902], [7.82, 8.118, 10.334], [7.103, 6.853, 14.166], [4.967, 3.49, 6.162], [1.839, 7.519, 6.067], [4.979, 8.317, 14.758], [8.409, 1.913, 6.039], [7.998, 6.759, 7.914], [3.024, 1.074, 8.4], [6.15, 5.346, 24.022], [7.261, 3.596, 23.731], [4.514, 0.156, 21.267], [9.983, 0.093, 23.534], [5.81, 1.873, 21.877], [7.592, 1.846, 25.545], [0.636, 10.414, 19.742], [4.783, 1.843, 25.497], [9.982, 3.588, 23.53], [3.485, 0.093, 25.12], [9.296, 4.717, 15.955], [2.013, 0.092, 23.728], [7.263, 0.098, 23.732], [1.821, 5.408, 20.038], [0.898, 1.843, 24.011], [3.323, 5.306, 21.542], [0.9, 8.843, 24.013], [2.341, 8.844, 25.543], [2.34, 1.846, 25.537], [8.738, 3.593, 25.118], [0.9, 5.342, 24.012], [9.886, 3.486, 21.451], [1.381, 8.683, 17.81], [8.696, 9.04, 21.623], [6.15, 8.847, 24.02], [0.563, 1.858, 21.943], [9.751, 7.114, 21.46], [8.607, 5.155, 21.412], [4.734, 0.096, 23.537], [4.388, 7.059, 21.469], [9.87, 4.278, 17.889], [8.737, 0.095, 25.12], [7.594, 5.344, 25.548], [4.459, 3.441, 21.362], [10.035, 1.844, 25.49], [4.784, 5.344, 25.496], [2.012, 7.093, 23.73], [6.147, 1.846, 24.021], [5.907, 8.846, 21.922], [6.964, 3.92, 14.308], [3.486, 7.092, 25.122], [3.483, 3.593, 25.12], [1.922, 8.802, 20.06], [9.98, 7.092, 23.53], [4.784, 8.843, 25.493], [3.368, 8.84, 21.581], [2.341, 5.343, 25.542], [0.969, 5.563, 17.802], [8.784, 1.876, 20.768], [8.74, 7.093, 25.121], [7.594, 8.849, 25.547], [3.071, 3.949, 19.422], [7.06, 5.492, 20.187], [3.1, 7.06, 19.645], [4.732, 7.093, 23.537], [10.036, 5.341, 25.487], [4.732, 3.593, 23.538], [2.013, 3.595, 23.725], [10.036, 8.838, 25.489], [0.474, 7.168, 19.89], [0.678, 8.833, 21.854], [8.068, 4.741, 18.542], [4.488, 5.674, 17.096], [4.39, 3.849, 17.938], [9.479, 2.369, 17.488], [7.262, 7.097, 23.737], [7.187, 8.888, 20.344], [10.013, 0.184, 21.341], [10.305, 7.723, 15.506], [0.267, 3.93, 19.722], [0.598, 0.802, 15.473], [0.643, 5.377, 21.837], [8.334, 7.187, 19.906], [7.213, 3.929, 12.14], [4.895, 8.101, 17.888], [6.88, 5.433, 16.214], [9.459, 2.306, 15.154], [1.528, 5.552, 14.225], [8.38, 9.932, 18.98], [6.565, 1.548, 12.876], [3.411, 0.032, 11.695], [1.94, 6.896, 16.193], [5.037, 2.384, 14.886], [3.42, 1.795, 21.067], [3.462, 2.461, 16.873], [2.061, 0.613, 17.641], [5.72, 3.83, 19.69], [9.563, 3.755, 12.664], [4.087, 0.302, 14.058], [3.378, 10.03, 19.33], [6.992, 7.53, 17.352], [0.155, 9.542, 14.013], [5.808, 7.192, 19.939], [9.489, 8.026, 12.603], [8.325, 0.354, 14.557], [7.426, 1.686, 18.916], [9.56, 6.03, 13.905], [6.106, 3.142, 17.005], [5.896, 5.398, 21.872], [6.721, 9.345, 13.058], [2.386, 8.786, 14.488], [9.541, 8.205, 17.92]]}, "structure_after_r2SCAN": {"cell_angstrom": [10.5, 10.5, 31.0], "elements": "Si O Si Si Si O O O O Si O O Si O O O O O Si O O Si O O Si Si O Si O Si O O O O Si O O Si O Si O O O Si Si O Si Si Si O Si O O O Si O O O O O O O O Si O O O O O Si O O Hf O Hf O O O O O O Hf O O O Hf Hf O Hf O O Hf Hf Hf O O Hf O Hf O O Hf Hf Hf O Hf O O O Hf O O Hf Hf Hf O O O O O O Hf O O Hf O O O O O O O O O O Hf O O Hf Hf O O O O O La La La La O O O La La La O O La O O O O O La O O O La La O O O O La", "tags": "000010011100010000011100110110011101101110000110110000111001101111001000221212122212212122222111211121122122221122122121122111222221111112111111111111111111111111111111111111", "positions_angstrom": [[8.664, 9.329, 6.446], [10.185, 8.838, 6.385], [7.684, 6.596, 6.299], [7.259, 2.282, 8.725], [7.434, 0.359, 13.036], [2.057, 10.131, 6.367], [5.978, 1.662, 7.931], [2.929, 5.878, 11.915], [3.875, 4.128, 13.658], [2.764, 2.355, 9.327], [9.453, 3.037, 5.452], [3.985, 9.291, 7.842], [4.941, 5.082, 6.472], [9.974, 10.25, 9.74], [10.035, 4.465, 7.701], [1.264, 8.725, 8.431], [8.048, 9.364, 7.966], [1.68, 3.224, 8.498], [7.469, 8.053, 8.766], [3.629, 9.803, 16.282], [3.688, 7.31, 9.874], [3.792, 9.612, 14.694], [6.226, 5.941, 5.956], [8.746, 0.332, 5.836], [5.211, 4.372, 9.374], [4.194, 6.534, 11.206], [8.416, 2.32, 7.61], [9.281, 0.915, 10.602], [4.143, 3.216, 9.494], [5.539, 1.998, 6.386], [4.389, 0.881, 6.115], [8.576, 5.866, 11.494], [10.241, 7.567, 10.068], [7.883, 1.476, 9.967], [3.386, 0.126, 7.157], [2.456, 1.854, 10.794], [0.421, 4.641, 10.209], [2.026, 5.938, 6.32], [8.854, 0.385, 12.092], [6.059, 7.989, 13.389], [6.721, 3.696, 9.389], [6.88, 1.986, 5.463], [7.811, 8.13, 5.698], [4.512, 8.522, 9.144], [0.859, 4.606, 8.615], [10.304, 2.156, 10.789], [0.221, 3.583, 11.471], [1.22, 8.806, 6.809], [2.532, 4.853, 13.141], [5.234, 5.312, 10.716], [9.922, 4.499, 6.072], [8.8, 5.603, 5.677], [1.813, 5.718, 7.921], [5.887, 7.891, 8.625], [8.992, 7.36, 11.097], [1.51, 3.764, 12.445], [5.03, 7.49, 12.201], [4.932, 5.23, 8.076], [3.539, 5.602, 5.854], [1.431, 9.342, 11.154], [5.416, 10.843, 19.552], [0.9, 5.006, 5.556], [4.774, 9.652, 10.244], [0.535, 8.98, 9.866], [7.773, 8.115, 10.334], [6.964, 6.758, 13.884], [4.967, 3.49, 6.162], [1.839, 7.519, 6.067], [5.043, 8.492, 14.625], [8.409, 1.913, 6.039], [7.998, 6.759, 7.914], [3.024, 1.074, 8.4], [5.905, 5.856, 23.656], [7.017, 4.106, 23.366], [4.007, 0.671, 20.986], [9.738, 0.604, 23.168], [5.642, 2.435, 21.353], [7.348, 2.357, 25.18], [-0.048, 10.615, 19.225], [4.539, 2.354, 25.132], [9.737, 4.099, 23.164], [3.241, 0.603, 24.755], [9.234, 4.922, 15.732], [1.769, 0.603, 23.363], [7.019, 0.608, 23.366], [1.641, 5.889, 19.754], [0.654, 2.353, 23.645], [3.085, 5.87, 21.267], [0.655, 9.353, 23.648], [2.097, 9.354, 25.178], [2.096, 2.356, 25.171], [8.493, 4.103, 24.753], [0.655, 5.852, 23.646], [9.643, 3.94, 21.109], [1.18, 9.16, 17.503], [8.404, 9.633, 21.241], [5.906, 9.358, 23.654], [0.331, 2.326, 21.576], [9.545, 7.58, 21.092], [8.39, 5.625, 21.089], [4.489, 0.606, 23.172], [4.176, 7.602, 21.074], [9.971, 4.561, 17.617], [8.492, 0.606, 24.755], [7.35, 5.854, 25.182], [4.187, 4.029, 21.055], [9.791, 2.354, 25.124], [4.54, 5.855, 25.131], [1.767, 7.603, 23.364], [5.903, 2.357, 23.655], [5.586, 9.256, 21.601], [7.058, 3.745, 14.286], [3.242, 7.602, 24.756], [3.239, 4.103, 24.755], [1.627, 9.28, 19.633], [9.736, 7.602, 23.164], [4.539, 9.353, 25.128], [3.068, 9.302, 21.205], [2.096, 5.853, 25.177], [1.082, 5.781, 17.56], [8.556, 2.326, 20.448], [8.495, 7.604, 24.756], [7.349, 9.36, 25.182], [2.945, 4.387, 19.226], [6.912, 5.938, 19.813], [2.857, 7.568, 19.276], [4.488, 7.604, 23.171], [9.791, 5.852, 25.121], [4.488, 4.104, 23.172], [1.768, 4.105, 23.36], [9.791, 9.349, 25.124], [0.21, 7.562, 19.484], [0.426, 9.313, 21.462], [8.063, 4.881, 18.353], [4.483, 6.074, 16.862], [4.114, 4.266, 17.627], [10.29, 2.704, 17.068], [7.017, 7.607, 23.371], [6.859, 9.364, 20.066], [9.761, 0.666, 21.0], [10.343, 7.956, 15.25], [0.194, 4.34, 19.507], [0.552, 0.938, 14.999], [0.402, 5.918, 21.505], [8.082, 7.691, 19.633], [7.166, 4.039, 12.101], [5.302, 8.402, 17.301], [6.914, 5.414, 16.004], [9.393, 2.472, 14.877], [1.658, 5.707, 14.214], [7.579, 10.234, 18.367], [6.49, 1.599, 12.611], [3.391, 0.014, 11.654], [1.948, 7.402, 16.161], [4.993, 2.5, 14.779], [3.11, 2.417, 21.128], [3.208, 2.873, 16.546], [1.615, 1.155, 17.242], [5.489, 4.365, 19.354], [9.523, 3.737, 12.609], [4.201, 0.454, 13.922], [2.721, 10.936, 19.27], [7.276, 7.549, 16.846], [0.188, 9.676, 13.63], [5.609, 7.653, 19.521], [9.438, 8.05, 12.489], [8.09, 0.522, 14.518], [6.684, 2.222, 19.088], [9.793, 6.132, 13.803], [5.828, 3.345, 16.912], [5.691, 5.907, 21.484], [6.764, 9.364, 12.878], [2.474, 8.98, 14.038], [9.25, 8.788, 17.587]]}, "run_times": ["melt and quench of 2 cells with the learned potential PET-MAD, 64 runs (174 atoms): 2,395 to 6,739 s each on 4 vCPUs (AMD EPYC, Intel Xeon).", "r²SCAN relaxation, 128 runs (174 atoms): 139 to 1,175 s each on 16 vCPUs (AMD EPYC, Intel Xeon).", "HSE06 single point, 4 runs (174 atoms): 492 to 1,382 s each on 16 vCPUs (AMD EPYC, Intel Xeon)."]}